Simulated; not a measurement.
{"formula": "AlHBr4", "space_group": "C2/c", "property": "refractive index and optical absorption", "method": {"name": "r²SCAN+rVV10 by independent particles, moved to HSE06's gap, without excitons, local fields, phonons or spin–orbit coupling", "program": "dft", "known_error": "In our tests on 54 crystals with direct gaps over 1.2 eV, it missed the refractive index measured below the gap by 3% on average, while Abbe numbers were about a quarter too high, and absorption near the edge was often only half the measured."}, "notes": ["Local fields would lower the index and the absorption most for light polarised perpendicular to its layers. In our tests on four layered semiconductors, that index less the one within the layers was 0.2 to 0.6 too high, so a large birefringence may be half the real one, and a small one many times too small or of the wrong sign.", "The onsets rest on HSE06's gap, which is too narrow in such halides, and leave out excitons, which lower a real edge and so take back part of that error. In our tests on five, that gap lay from 1.5 eV under the measured edge of absorption to 0.3 above it.", "Coordinates of k are in the reciprocal axes of the conventional cell.", "The remaining notes are on the crystal's structure and ground state.", "The gap of a halide in r²SCAN+rVV10 is typically 25 to 35% too narrow, by our tests."], "caution": "Some of these results are doubtful; see the notes after them.", "structure": {"cell": {"a": 5.997, "b": 17.793, "c": 6.347, "beta": 93.93}, "sites": [["Al", "4e", 0, 0.0517, 0.25], ["H", "4e", 0, 0.6446, 0.25], ["Br", "8f", 0.2321, 0.0492, 0.5869], ["Br", "8f", 0.2458, 0.1523, 0.1133]], "relaxed_in": "r²SCAN+rVV10", "starting_structure": "a calculated one from the Alexandria database"}, "values": {"refractive_index_at_long_wavelengths": 1.84, "electronic_permittivity": 3.37, "refractive_index_at_589_nm": 1.87, "refractive_index_at_589_nm_by_polarisation": {"along b": 1.79, "at 27° from c": 1.81, "at 31° from a": 2.01}, "birefringence_at_long_wavelengths": 0.204, "birefringence_at_589_nm": 0.222, "abbe_number": 32, "onset_of_direct_absorption_at_1_per_μm_eV": 5.13, "onset_above_band_gap_eV": 0.15, "onset_of_direct_absorption_at_10_per_μm_eV": 5.55, "direct_absorption_at_589_nm_per_μm": 0, "efficiency_of_an_ideal_solar_cell_0.5_μm_thick_by_direct_absorption_percent": 0.0}, "ground_state": {"method": "r²SCAN+rVV10", "program": "dft", "energy_above_hull_meV_per_atom": 58, "magnetic_order": "none"}, "notes_on_the_results": {"notes": ["Every transition is moved up by 0.61 eV, which makes the least direct gap 4.98 eV, as in HSE06. That is also its band gap.", "The transition across r²SCAN+rVV10's least direct gap, at a point near k = (0, 0.38, 0), is weak: its Kane energy 2|p|²/m is 0.09 eV, as a mean over polarisations. The first transition at that point whose mean Kane energy is 1 eV or more lies 0.27 eV higher.", "Some polarisation reaches 1 per μm at 5.11 eV, and at 5.27 eV all of them do, a spread of 0.16 eV. The first polarisation lies at 44° from c and the last at 25° from c, 19° apart.", "Up to 12 eV, the mean ε₂, smoothed by 0.1 eV, has peaks of 1.5 at 6.1 eV, 6.0 at 7.3 eV and 6.8 at 8.8 eV.", "Spin–orbit coupling, which is left out, narrows the band gap by 0.07 eV, and may move the onsets by as much."]}, "run_times": {"this_property": ["HSE06 single point with band energies (12 atoms, 20 k-points, bands at 7 k-points): 16 s on 16 vCPUs (Intel Xeon).", "r²SCAN+rVV10 single point with independent-particle optics (12 atoms, 60 k-points, 93 bands, k·p interpolation between the k-points): 80 s on 4 vCPUs (Intel Xeon).", "r²SCAN+rVV10 single point with independent-particle optics (12 atoms, 60 k-points, 1 k-point for the optics, 30 empty bands): 52 s on 4 vCPUs (Intel Xeon).", "Together these used 13 vCPU-minutes."]}}